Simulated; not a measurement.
{"formula": "Ba3Sb2S7", "space_group": "C2/c", "property": "Mössbauer parameters", "of": {"nucleus": "121Sb"}, "method": {"name": "r²SCAN+rVV10", "program": "dft", "known_error": "In our tests its isomer shifts missed 16 measured ones by 0.5 mm/s on average, and its quadrupole couplings missed 83 measured ones of various elements, three of them Sb's, by 10% in the median."}, "notes": ["The parameters are for atoms at rest. Velocities are for the γ ray of 37.13 keV. The coupling is eQVzz, for the ground level's tabulated quadrupole moment Q of −543 mb (Stone, IAEA, INDC(NDS)-0833, 2021). A site's number counts its element's sites in the structure's order.", "The isomer shift is against InSb, from the density at the nucleus by a straight line that is fitted to the measured shifts of 16 sites. In our tests that line put InSb itself at +0.47 mm/s, and not at zero. How well it ranks similar crystals hasn't been tested.", "Spin–orbit coupling is left out, which can move the gradients at and beside Sb. In our tests it moved some heavy elements' by next to nothing, and Bi's in Bi₂Se₃ by over half.", "The remaining notes are on the crystal's structure and ground state.", "The gap in r²SCAN+rVV10 is typically 20 to 30% too narrow, by our tests."], "structure": {"cell": {"a": 18.337, "b": 12.249, "c": 13.159, "beta": 110.14}, "sites": [["Ba", "8f", 0.0982, 0.0038, 0.1727], ["Ba", "8f", 0.1061, 0.4988, 0.1766], ["Ba", "8f", 0.131, 0.2551, 0.4428], ["Sb", "8f", 0.0836, 0.2769, 0.9079], ["Sb", "8f", 0.2304, 0.0283, 0.9897], ["S", "8f", 0.0523, 0.251, 0.6278], ["S", "8f", 0.0542, 0.2539, 0.1804], ["S", "8f", 0.0791, 0.4796, 0.9122], ["S", "8f", 0.0856, 0.0083, 0.9153], ["S", "8f", 0.1418, 0.2517, 0.1137], ["S", "8f", 0.2458, 0.1013, 0.6349], ["S", "8f", 0.2476, 0.1033, 0.362]], "relaxed_in": "r²SCAN+rVV10", "starting_structure": "a calculated one from the Materials Project"}, "values": {"sites": {"Sb1": {"isomer_shift_mm_per_s": -4.06, "quadrupole_coupling_mm_per_s": 12.23, "Vzz_1e21_V_per_m2": -27.9, "asymmetry": 0.15, "Vzz_axis": "at 39° to its shortest bond (to S)"}, "Sb2": {"isomer_shift_mm_per_s": -3.06, "quadrupole_coupling_mm_per_s": 12.14, "Vzz_1e21_V_per_m2": -27.7, "asymmetry": 0.52, "Vzz_axis": "at 52° to its shortest bond (to S)"}}, "mean_isomer_shift_mm_per_s": -3.56}, "ground_state": {"method": "r²SCAN+rVV10", "program": "dft", "energy_above_hull_meV_per_atom": 0, "magnetic_order": "none"}, "notes_on_the_results": {"notes": ["By Löwdin's projections, Sb1's valence shell holds 1.77 s and 2.49 p electrons, of which the p orbital along the axis of Vzz holds 1.01 electrons, and the two across it 0.74 each on average; Sb2's valence shell holds 1.72 s and 2.55 p electrons, of which the p orbital along the axis of Vzz holds 1.06 electrons, and the two across it 0.74 each on average. These counts move charge from anions to cations, so they compare only between sites with like neighbours, and to about 0.03 electron. In our tests such counts followed large changes of a gradient, but not always those of about 10%. In a few test crystals an s electron was worth about −19 mm/s of shift, and a p electron +1."]}, "run_times": {"this_property": ["r²SCAN+rVV10 single point with electric field gradients (48 atoms, 30 k-points): 35 s on 16 vCPUs (AMD EPYC).", "r²SCAN+rVV10 single point (48 atoms, 30 k-points): 62 s on 16 vCPUs (AMD EPYC).", "Together these used 26 vCPU-minutes."]}}